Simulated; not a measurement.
{"formula": "MnNb2O6", "space_group": "C2/m", "property": "magnetic ordering temperature, exchange couplings and magnons", "method": {"name": "r²SCAN+U (U = 1.7 eV on Mn) fit to collinear orders' energies, with a classical Monte Carlo", "program": "The DFT code and UppASD 6.0.2", "known_error": "On oxides and fluorides with a U it was mostly too low, and came within a quarter of the measured ordering temperature for 7 of 9 in our first test but only 1 of 11 in a second, where it gave 0.1 to 2 times the measured one, and it was far too high for a ferromagnetic iodide."}, "notes": ["The couplings are from the energies of collinear orders, with the relaxed crystal held. 18 runs were made, in cells of up to 36 atoms. The k-meshes have 24 to 48 points.", "The magnons are from linear spin-wave theory without anisotropy.", "The Curie–Weiss temperature is much rougher than an ordering temperature, and can have the wrong sign where couplings compete.", "A coupling's neighbours are the number of such pairs that an atom of its first site has, on average.", "With the same couplings, quantum spins S would have mean-field and Curie–Weiss temperatures (S + 1)/S times as large as these classical ones.", "With a U the couplings and magnons may still be too strong. Classical spins order too low, which can hide that in the temperature.", "The remaining notes are on the crystal's structure and ground state.", "In our tests on oxides of divalent Mn or Ni, the gap in r²SCAN with a U was mostly too narrow, by up to 1.8 eV.", "r²SCAN+U can choose the wrong magnetic order, or give one to a crystal that really has none."], "caution": "Some of these results are doubtful; see the notes after them.", "structure": {"cell": {"a": 9.902, "b": 3.768, "c": 6.8, "beta": 115.3}, "sites": [["Mn", "2a", 0, 0, 0], ["Nb", "4i", 0.1819, 0, 0.6422], ["O", "4i", 0.017, 0, 0.7036], ["O", "4i", 0.3027, 0, 0.4322], ["O", "4i", 0.3452, 0, 0.8992]], "relaxed_in": "r²SCAN+U (U = 1.7 eV on Mn)", "starting_structure": "a calculated one from the Open Quantum Materials Database"}, "values": {"neel_temperature_K": 10, "mean_field_temperature_K": 14, "curie_weiss_temperature_K": -1.8, "model_keeps_the_order": true, "magnon_bandwidth_meV": 2.1, "fastest_magnon_speed_km_per_s": 0.61, "slowest_magnon_speed_km_per_s": 0.38, "mean_spins_with_what_they_induce_μB": {"Mn": 5.0}, "chief_couplings": [{"pair": "Mn–Mn", "distance_Å": 3.77, "neighbours": 2, "spins": "parallel", "J_meV": 0.79}, {"pair": "Mn–Mn", "distance_Å": 5.3, "neighbours": 4, "spins": "opposed", "J_meV": -0.26}, {"pair": "Mn–Mn", "distance_Å": 6.8, "neighbours": 2, "spins": "opposed", "J_meV": -0.41}, {"pair": "Mn–Mn", "distance_Å": 7.51, "neighbours": 4, "spins": "opposed", "J_meV": -0.05}]}, "measured": ["Measured on MnNb2O6 (columbite, Pbcn): Curie-Weiss temperature -8 K (ceramic, pressed body, fit 90-298 K).", "Measured on MnNb2O6 (Pbcn): Curie-Weiss temperature -24.5 K (by magnetic susceptibility, on a powder).", "Measured on MnNb2O6 (orthorhombic, Pbcn): Curie-Weiss temperature -18 K.", "Measured on MnNb2O6 (columbite, Pbcn): Néel temperature 4.3 K (magnetic susceptibility).", "Measured on MnNb2O6 (columbite, Pbcn): Néel temperature 4.4 K (single crystal, magnetoelectric measurement).", "Measured on MnNb2O6 (Pbcn): Néel temperature 4.4 K (by magnetic susceptibility, on a powder)."], "ground_state": {"method": "r²SCAN+U", "program": "dft", "energy_above_hull_meV_per_atom": 44, "magnetic_order": "antiferromagnetic"}, "notes_on_the_results": {"notes": ["They are fitted to E = −Σ J e·e over pairs of unit vectors, so a positive J favours parallel spins. There are 6 couplings, out to 7.5 Å, which take in those of longer bonds. Of the couplings, 2 are too small to tell from none, and taken as none. The fit misses the energies by 0.04 meV per spin, where those energies span 3.0 meV per spin. So large a misfit could hide weak couplings that matter, so the results are rough.", "All of one atom's couplings add up to: Mn +3.62 meV. In such a sum each counts as positive where it favours this order. In the model, parallel spins lie 2.0 meV per spin above this order, with the structure held.", "In the model this order is stable against every small turn, so no spiral, canting or other order lies lower.", "The remaining notes are on the crystal's structure and ground state.", "The crystal lies 44 meV per atom above another structure of this formula, a measured one (COD 8103682) in space group Pbcn."]}, "run_times": {"this_property": ["r²SCAN+U single point, 6 runs (18 atoms, 48 k-points, spin-polarised): 14 to 15 s each on 4 vCPUs (AMD EPYC), summing to 87 s.", "r²SCAN+U single point, 12 runs (spin-polarised): from 7 s (18 atoms, 45 k-points) to 17 s (36 atoms, 30 k-points) on 16 vCPUs (AMD EPYC), summing to 2.3 min.", "UppASD, classical Heisenberg Monte Carlo temperature scan with the model's ground state and spin waves (2 spins and 12 couplings per cell, supercells of some thousands of spins): 24 s on 16 vCPUs (AMD EPYC).", "Together these used 49 vCPU-minutes."]}}